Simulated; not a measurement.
{"formula": "MgMnNi4", "space_group": "F-43m", "property": "magnetocrystalline anisotropy and orbital moments", "method": {"name": "r²SCAN with spin–orbit coupling, by second variation with a local stand-in for r²SCAN's exchange–correlation kernel in the spins' response", "program": "dft", "known_error": "We haven't tested its orbital moments against measurements."}, "notes": ["Orbital moments are means over a site's atoms, within atomic spheres, in second variation, and positive where parallel to the atom's spin.", "The finest k-mesh has 512 points, with 53 empty bands and a smearing of 0.1 eV.", "The remaining notes are on the crystal's structure and ground state.", "r²SCAN can give a metal moments that are too large, or that the real one lacks, and can choose the wrong order."], "values": {"anisotropy_constant_MJ_per_m3": null, "spin_magnetisation_T": 0.94, "orbital_moments_μB": {"spins along a": {"Mn": 0.006, "Ni": 0.04}}}, "structure": {"cell": {"a": 6.675}, "sites": [["Mg", "4a", 0, 0, 0], ["Mn", "4c", 0.25, 0.25, 0.25], ["Ni", "16e", 0.625, 0.625, 0.625]], "relaxed_in": "r²SCAN", "starting_structure": "a calculated one from the Alexandria database"}, "ground_state": {"method": "r²SCAN", "program": "dft", "energy_above_hull_meV_per_atom": 36, "magnetic_order": "ferromagnetic"}, "notes_on_the_results": {"notes": ["Spin–orbit coupling is added to the collinear state by second variation. In r²SCAN the spin moments within atomic spheres are Mg −0.05, Mn 4.01, Ni 0.57 μB.", "The crystal and its order are cubic, so to second order in the coupling no direction is favoured. The fourth-order constant that is left isn't calculated. In a metal it is usually some hundredths of a MJ/m³, but can be much more where an atom has a large orbital moment."]}, "run_times": {"this_property": ["r²SCAN single point with force-theorem magnetic anisotropy (6 atoms, 8×8×8 k-mesh, spin-polarised): 48 s on 4 vCPUs (AMD EPYC)."]}}